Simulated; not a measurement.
{"material": "amorphous Nb₀.₉B₀.₁O₂.₄ on SiGe", "family": "amorphous insulators on silicon, germanium and other cubic channels", "design": {"channel": "SiGe", "host": "Nb", "guest": "B", "share": 0.1, "nitrogen": 0}, "what": "one periodic stack of amorphous Nb₀.₉B₀.₁O₂.₄ and SiGe(001), with two interfaces", "formula": "Nb31B3Ge44O98Si44", "method": "A stack is periodic, with two abrupt interfaces on SiGe(001), and has no native oxide, interlayer, hydrogen or fixed charge. The insulator has just enough extra anions to take the electrons of the faces' cut bonds. The channel is an unstrained, ordered cell of eight atoms, and not a random alloy. The insulator was melted and quenched between the faces by the learned potential PET-MAD, with every mass set to 25 u, under restraints that keep the channel whole, its back bonds free of anions, the anions apart and the film unpolarised. Then r²SCAN relaxed it for up to about eight steps at one k-point, with the channel's inner planes held, and lined up the two sides by the potentials at their atoms. The insulator's edges are medians over 6 cells of the glass alone, which PET-MAD quenched and r²SCAN relaxed. They are from PBE0 with 1/ε∞ of exact exchange, in one snapshot of PET-MAD's zero-point and 300 K vibrations. The channel's edges are HSE06's at r²SCAN's lattice, with the valence edge raised as spin–orbit coupling raises r²SCAN's. The code is our DFT code, but for the channel's lattice and spin–orbit shift and the glass's ε∞, which are VASP's.", "check_against_measurements": {"summary": "This method failed its check, against internal photoemission from one group on 12 channels and photoemission from seven groups on silicon. Between channels, a change in the insulator's conduction edge over the channel's valence edge was 0.68 eV off (root mean square), where 0.5 was allowed and predicting no change gives 0.70. A change of insulator was 0.69 eV off for electrons, against 0.64, and 0.87 for holes, against 0.92. Without silica, both were about twice as far off as predicting no change. Against internal photoemission, the conduction edges of insulators other than silica lay 0.5 eV too low on silicon, on average, and 0.5 eV too high on germanium. Barriers for holes were 0.7 eV too high on average, and Al₂O₃'s and HfO₂'s on silicon 0.9 to 2.3 eV too high. Nine of the alloy channels weren't compared, SiGe among them. The channel's gap, which the barrier for electrons subtracts, is unchecked, as are the density, the permittivity and the bonds.", "properties": {}}, "caveats": ["The potential feels no long-range field, and it sets where the ions near the interface end up, and so the interface's dipole. Melting eight pairs again in r²SCAN moved their mean barriers by up to 0.7 eV, and the standard errors leave that out.", "A stack has a gap if r²SCAN gives it over 0.3 eV at its one k-point. The others are averaged in, and the mean is unsound if they are the majority.", "By our own rule, a cell is partly crystallised if its cations' strongest Bragg peak is over half a perfect crystal's. Glassy ones have 0.15 to 0.4 of it, and some lie between.", "The hybrid's gaps of these glasses can miss those of real films by about 2 eV either way. Silica's is 9.9 eV against a measured 8.9 (Afanas'ev and Stesmans, 2000)."], "this_stack": {"electron_barrier_ev": null, "hole_barrier_ev": null, "r2scan_gap_at_one_k_point_ev": 0.109}, "mean_of_all_stacks": {"electron_barrier_ev": null, "hole_barrier_ev": null, "percent_with_a_gap": 40.0}, "partly_crystallised": false, "strongest_bragg_peak_of_the_cations": 0.268, "mean_atom_of_the_channel_faces": {"bonds_to_insulator_anions": 2.125, "bonds_to_insulator_cations": 0.0, "bonds_along_the_face": 0.0, "share_with_under_four_bonds": 0.0}, "largest_force_left_ev_angstrom": 0.434, "quench_ps": 14.1, "structure_from_learned_potential": {"lattice_angstrom": [[11.106, 0.0, 0.0], [0.0, 11.106, 0.0], [0.0, 0.0, 37.998]], "sites_fractional": [["Si", 0.9867, 0.9733, 0.3648], ["Ge", 0.2822, 0.28, 0.3616], ["Si", 0.0259, 0.5235, 0.3658], ["Ge", 0.2317, 0.7304, 0.3619], ["Si", 0.5229, 0.0222, 0.3663], ["Ge", 0.7286, 0.2308, 0.3618], ["Si", 0.4921, 0.4813, 0.3674], ["Ge", 0.7685, 0.7699, 0.3692], ["Si", 0.1237, 0.3817, 0.3289], ["Ge", 0.3863, 0.1245, 0.3281], ["Si", 0.1191, 0.8727, 0.3268], ["Ge", 0.3879, 0.6205, 0.3296], ["Si", 0.6179, 0.3765, 0.3275], ["Ge", 0.8857, 0.1216, 0.3296], ["Si", 0.6238, 0.8761, 0.331], ["Ge", 0.88, 0.6276, 0.3307], ["Si", 0.0052, 0.2512, 0.2932], ["Ge", 0.2482, 0.0022, 0.2931], ["Si", 0.0003, 0.747, 0.2915], ["Ge", 0.2503, 0.5042, 0.2923], ["Si", 0.504, 0.2501, 0.2909], ["Ge", 0.7479, 0.0011, 0.2932], ["Si", 0.5056, 0.7518, 0.2935], ["Ge", 0.7493, 0.5031, 0.2937], ["Si", 0.1223, 0.125, 0.2557], ["Ge", 0.3778, 0.375, 0.2557], ["Si", 0.1223, 0.625, 0.2557], ["Ge", 0.3778, 0.875, 0.2557], ["Si", 0.6223, 0.125, 0.2557], ["Ge", 0.8778, 0.375, 0.2557], ["Si", 0.6223, 0.625, 0.2557], ["Ge", 0.8778, 0.875, 0.2557], ["Si", 0.0027, 0.0, 0.2192], ["Ge", 0.2472, 0.25, 0.2192], ["Si", 0.0027, 0.5, 0.2192], ["Ge", 0.2472, 0.75, 0.2192], ["Si", 0.5027, 0.0, 0.2192], ["Ge", 0.7472, 0.25, 0.2192], ["Si", 0.5027, 0.5, 0.2192], ["Ge", 0.7472, 0.75, 0.2192], ["Si", 0.1223, 0.375, 0.1827], ["Ge", 0.3778, 0.125, 0.1827], ["Si", 0.1223, 0.875, 0.1827], ["Ge", 0.3778, 0.625, 0.1827], ["Si", 0.6223, 0.375, 0.1827], ["Ge", 0.8778, 0.125, 0.1827], ["Si", 0.6223, 0.875, 0.1827], ["Ge", 0.8778, 0.625, 0.1827], ["Si", 0.0027, 0.25, 0.1461], ["Ge", 0.2472, 0.0, 0.1461], ["Si", 0.0027, 0.75, 0.1461], ["Ge", 0.2472, 0.5, 0.1461], ["Si", 0.5027, 0.25, 0.1461], ["Ge", 0.7472, 0.0, 0.1461], ["Si", 0.5027, 0.75, 0.1461], ["Ge", 0.7472, 0.5, 0.1461], ["Si", 0.1223, 0.125, 0.1096], ["Ge", 0.3778, 0.375, 0.1096], ["Si", 0.1223, 0.625, 0.1096], ["Ge", 0.3778, 0.875, 0.1096], ["Si", 0.6223, 0.125, 0.1096], ["Ge", 0.8778, 0.375, 0.1096], ["Si", 0.6223, 0.625, 0.1096], ["Ge", 0.8778, 0.875, 0.1096], ["Si", 0.9995, 0.9997, 0.0715], ["Ge", 0.242, 0.2557, 0.0746], ["Si", 0.989, 0.5094, 0.0731], ["Ge", 0.2468, 0.7542, 0.0728], ["Si", 0.5046, 0.9996, 0.0748], ["Ge", 0.7494, 0.2525, 0.07], ["Si", 0.5018, 0.503, 0.0717], ["Ge", 0.742, 0.7538, 0.0718], ["Si", 0.1015, 0.37, 0.0403], ["Ge", 0.389, 0.1394, 0.0427], ["Si", 0.1238, 0.8769, 0.0349], ["Ge", 0.3786, 0.635, 0.0358], ["Si", 0.6296, 0.3917, 0.0331], ["Ge", 0.8764, 0.1177, 0.0322], ["Si", 0.5968, 0.8633, 0.0364], ["Ge", 0.8947, 0.657, 0.0339], ["Si", 0.03, 0.2223, 0.9991], ["Ge", 0.254, 0.0287, 0.0058], ["Si", 0.0885, 0.7556, 0.9853], ["Ge", 0.2151, 0.514, 0.0094], ["Si", 0.5251, 0.2362, 0.0042], ["Ge", 0.7119, 0.0027, 0.0003], ["Si", 0.4958, 0.6946, 0.9847], ["Ge", 0.7395, 0.5543, 0.9965], ["O", 0.9504, 0.2387, 0.8554], ["O", 0.6164, 0.1312, 0.9917], ["Nb", 0.9933, 0.6009, 0.8131], ["O", 0.5941, 0.8987, 0.888], ["Nb", 0.1306, 0.1362, 0.4314], ["Nb", 0.462, 0.8711, 0.8566], ["O", 0.1094, 0.3656, 0.9016], ["O", 0.8597, 0.8769, 0.8966], ["O", 0.3377, 0.2779, 0.7823], ["O", 0.1781, 0.95, 0.5134], ["Nb", 0.8303, 0.7176, 0.5176], ["Nb", 0.0006, 0.7816, 0.9062], ["O", 0.9132, 0.8647, 0.5033], ["Nb", 0.3163, 0.8589, 0.9304], ["O", 0.5008, 0.6011, 0.7056], ["O", 0.56, 0.4193, 0.9174], ["Nb", 0.7045, 0.0354, 0.6967], ["O", 0.7242, 0.9601, 0.9542], ["O", 0.979, 0.4611, 0.782], ["Nb", 0.0979, 0.814, 0.7269], ["O", 0.3439, 0.7859, 0.8189], ["O", 0.9704, 0.4636, 0.401], ["Nb", 0.8719, 0.6385, 0.6846], ["O", 0.8341, 0.1324, 0.9138], ["O", 0.3716, 0.7757, 0.89], ["O", 0.9405, 0.5031, 0.6792], ["O", 0.2147, 0.7091, 0.7196], ["O", 0.7663, 0.2871, 0.4043], ["O", 0.0731, 0.9413, 0.6945], ["Nb", 0.3846, 0.8641, 0.4328], ["Nb", 0.0028, 0.2213, 0.4916], ["O", 0.2175, 0.0518, 0.8119], ["O", 0.7369, 0.9318, 0.6172], ["O", 0.9878, 0.978, 0.8352], ["O", 0.5194, 0.5326, 0.467], ["O", 0.0988, 0.6118, 0.9924], ["O", 0.502, 0.759, 0.4356], ["O", 0.5753, 0.7672, 0.8321], ["B", 0.6018, 0.539, 0.6944], ["O", 0.7279, 0.7281, 0.4102], ["O", 0.6999, 0.3304, 0.8696], ["O", 0.0812, 0.1133, 0.8939], ["Nb", 0.6768, 0.2158, 0.8367], ["O", 0.8418, 0.6709, 0.8057], ["Nb", 0.5699, 0.2692, 0.7077], ["O", 0.8845, 0.3395, 0.4818], ["O", 0.2356, 0.0083, 0.4535], ["O", 0.6645, 0.1314, 0.7341], ["O", 0.7805, 0.2658, 0.7983], ["O", 0.1781, 0.8701, 0.767], ["O", 0.4211, 0.2294, 0.701], ["O", 0.6391, 0.6833, 0.992], ["O", 0.2698, 0.7936, 0.4041], ["O", 0.6471, 0.6983, 0.7679], ["O", 0.1241, 0.664, 0.7893], ["O", 0.7484, 0.528, 0.9493], ["Nb", 0.0106, 0.4968, 0.8873], ["Nb", 0.0739, 0.1037, 0.8403], ["O", 0.5723, 0.1191, 0.9157], ["O", 0.3849, 0.4299, 0.8376], ["O", 0.1458, 0.1375, 0.9916], ["Nb", 0.8643, 0.8522, 0.6068], ["O", 0.5677, 0.5477, 0.3964], ["B", 0.9743, 0.9695, 0.6734], ["O", 0.3284, 0.0166, 0.9613], ["O", 0.3661, 0.0006, 0.8978], ["O", 0.6081, 0.4231, 0.6852], ["O", 0.9276, 0.5993, 0.5123], ["O", 0.3477, 0.8693, 0.4827], ["O", 0.519, 0.2338, 0.8214], ["Nb", 0.3456, 0.1567, 0.8169], ["O", 0.882, 0.397, 0.9073], ["O", 0.8738, 0.7198, 0.6416], ["Nb", 0.2876, 0.734, 0.7773], ["O", 0.3561, 0.2787, 0.9075], ["O", 0.8833, 0.8837, 0.3779], ["O", 0.2647, 0.4312, 0.9715], ["O", 0.7015, 0.6171, 0.6966], ["O", 0.1408, 0.4923, 0.8471], ["Nb", 0.71, 0.467, 0.9044], ["O", 0.9967, 0.0644, 0.4737], ["Nb", 0.4442, 0.4229, 0.7874], ["O", 0.4482, 0.2664, 0.9677], ["O", 0.7047, 0.5903, 0.8701], ["O", 0.3637, 0.5615, 0.7745], ["O", 0.0667, 0.029, 0.3965], ["O", 0.1596, 0.238, 0.4777], ["O", 0.6988, 0.696, 0.4869], ["O", 0.4527, 0.799, 0.9572], ["O", 0.9801, 0.925, 0.5698], ["Nb", 0.6242, 0.6181, 0.4453], ["O", 0.8115, 0.7497, 0.5671], ["O", 0.1456, 0.855, 0.9035], ["O", 0.7632, 0.5022, 0.4424], ["O", 0.6378, 0.1505, 0.669], ["O", 0.9743, 0.9423, 0.6395], ["O", 0.2179, 0.7866, 0.9652], ["Nb", 0.3993, 0.4305, 0.9423], ["O", 0.6305, 0.8791, 0.7049], ["Nb", 0.2652, 0.4009, 0.8691], ["Nb", 0.419, 0.1345, 0.9269], ["O", 0.2471, 0.2327, 0.8503], ["O", 0.4461, 0.013, 0.8302], ["O", 0.0171, 0.6105, 0.9226], ["O", 0.8722, 0.0162, 0.6907], ["O", 0.987, 0.8011, 0.957], ["O", 0.237, 0.2149, 0.4024], ["O", 0.625, 0.119, 0.3768], ["O", 0.9122, 0.4681, 0.8435], ["O", 0.4648, 0.5651, 0.9647], ["Nb", 0.9339, 0.3249, 0.8094], ["O", 0.9856, 0.2602, 0.96], ["O", 0.4537, 0.9833, 0.4025], ["O", 0.1269, 0.6207, 0.3774], ["O", 0.5435, 0.3639, 0.7518], ["O", 0.4237, 0.7981, 0.7489], ["O", 0.7143, 0.0712, 0.856], ["Nb", 0.0139, 0.9755, 0.5253], ["O", 0.9875, 0.1458, 0.5361], ["O", 0.3205, 0.508, 0.9045], ["O", 0.0446, 0.2104, 0.797], ["O", 0.9481, 0.7298, 0.7224], ["O", 0.997, 0.2401, 0.4307], ["O", 0.5927, 0.5032, 0.8085], ["B", 0.2516, 0.9454, 0.4848], ["Nb", 0.8644, 0.3809, 0.4325], ["Nb", 0.5636, 0.742, 0.7291], ["O", 0.3874, 0.3861, 0.3789], ["Nb", 0.6744, 0.6411, 0.8198], ["O", 0.0021, 0.6733, 0.8616], ["Nb", 0.7291, 0.988, 0.9059], ["Nb", 0.9702, 0.2257, 0.9107]]}, "structure_after_r2scan": {"lattice_angstrom": [[11.106, 0.0, 0.0], [0.0, 11.106, 0.0], [0.0, 0.0, 37.998]], "sites_fractional": [["Si", 0.9793, 0.9722, 0.3637], ["Ge", 0.2763, 0.2793, 0.3621], ["Si", 0.0237, 0.5221, 0.3649], ["Ge", 0.2246, 0.7312, 0.3611], ["Si", 0.5201, 0.0216, 0.3668], ["Ge", 0.7232, 0.2302, 0.3624], ["Si", 0.4851, 0.4788, 0.366], ["Ge", 0.7629, 0.7713, 0.369], ["Si", 0.1216, 0.3794, 0.3288], ["Ge", 0.3811, 0.1241, 0.3293], ["Si", 0.1145, 0.8723, 0.3264], ["Ge", 0.3836, 0.624, 0.33], ["Si", 0.6148, 0.3738, 0.3276], ["Ge", 0.8808, 0.1246, 0.3301], ["Si", 0.6206, 0.8758, 0.3313], ["Ge", 0.8745, 0.6271, 0.3315], ["Si", 0.0031, 0.2502, 0.2929], ["Ge", 0.2467, 0.0004, 0.2929], ["Si", 0.9967, 0.7443, 0.2915], ["Ge", 0.2492, 0.503, 0.2923], ["Si", 0.5007, 0.2474, 0.2911], ["Ge", 0.7458, 0.0, 0.2932], ["Si", 0.5039, 0.7518, 0.2932], ["Ge", 0.7475, 0.5005, 0.2935], ["Si", 0.1223, 0.125, 0.2557], ["Ge", 0.3778, 0.375, 0.2557], ["Si", 0.1223, 0.625, 0.2557], ["Ge", 0.3778, 0.875, 0.2557], ["Si", 0.6223, 0.125, 0.2557], ["Ge", 0.8778, 0.375, 0.2557], ["Si", 0.6223, 0.625, 0.2557], ["Ge", 0.8778, 0.875, 0.2557], ["Si", 0.0027, 0.0, 0.2192], ["Ge", 0.2472, 0.25, 0.2192], ["Si", 0.0027, 0.5, 0.2192], ["Ge", 0.2472, 0.75, 0.2192], ["Si", 0.5027, 0.0, 0.2192], ["Ge", 0.7472, 0.25, 0.2192], ["Si", 0.5027, 0.5, 0.2192], ["Ge", 0.7472, 0.75, 0.2192], ["Si", 0.1223, 0.375, 0.1827], ["Ge", 0.3778, 0.125, 0.1827], ["Si", 0.1223, 0.875, 0.1827], ["Ge", 0.3778, 0.625, 0.1827], ["Si", 0.6223, 0.375, 0.1827], ["Ge", 0.8778, 0.125, 0.1827], ["Si", 0.6223, 0.875, 0.1827], ["Ge", 0.8778, 0.625, 0.1827], ["Si", 0.0027, 0.25, 0.1461], ["Ge", 0.2472, 0.0, 0.1461], ["Si", 0.0027, 0.75, 0.1461], ["Ge", 0.2472, 0.5, 0.1461], ["Si", 0.5027, 0.25, 0.1461], ["Ge", 0.7472, 0.0, 0.1461], ["Si", 0.5027, 0.75, 0.1461], ["Ge", 0.7472, 0.5, 0.1461], ["Si", 0.1223, 0.125, 0.1096], ["Ge", 0.3778, 0.375, 0.1096], ["Si", 0.1223, 0.625, 0.1096], ["Ge", 0.3778, 0.875, 0.1096], ["Si", 0.6223, 0.125, 0.1096], ["Ge", 0.8778, 0.375, 0.1096], ["Si", 0.6223, 0.625, 0.1096], ["Ge", 0.8778, 0.875, 0.1096], ["Si", 0.0023, 0.997, 0.0719], ["Ge", 0.2445, 0.2529, 0.0751], ["Si", 0.9911, 0.5073, 0.073], ["Ge", 0.2508, 0.7496, 0.0729], ["Si", 0.5073, 0.9966, 0.0746], ["Ge", 0.7519, 0.2498, 0.0709], ["Si", 0.5051, 0.4991, 0.0722], ["Ge", 0.7435, 0.7494, 0.0714], ["Si", 0.1051, 0.3665, 0.0407], ["Ge", 0.3931, 0.1388, 0.0429], ["Si", 0.1297, 0.8741, 0.0355], ["Ge", 0.3811, 0.626, 0.0358], ["Si", 0.6348, 0.3879, 0.0335], ["Ge", 0.8791, 0.1155, 0.0331], ["Si", 0.5969, 0.8574, 0.0352], ["Ge", 0.902, 0.6574, 0.0334], ["Si", 0.0358, 0.2164, 0.0014], ["Ge", 0.2602, 0.0246, 0.0071], ["Si", 0.0979, 0.7496, 0.987], ["Ge", 0.2222, 0.5039, 0.0096], ["Si", 0.5327, 0.2315, 0.0054], ["Ge", 0.7166, 0.9989, 0.0033], ["Si", 0.5075, 0.6935, 0.9884], ["Ge", 0.7507, 0.5448, 0.9982], ["O", 0.9746, 0.2164, 0.8577], ["O", 0.6196, 0.124, 0.9917], ["Nb", 0.0204, 0.5721, 0.8148], ["O", 0.6123, 0.8792, 0.8903], ["Nb", 0.1203, 0.1322, 0.4311], ["Nb", 0.4879, 0.847, 0.8583], ["O", 0.1272, 0.3473, 0.9035], ["O", 0.8704, 0.8594, 0.8987], ["O", 0.3579, 0.244, 0.7824], ["O", 0.1538, 0.9353, 0.5121], ["Nb", 0.793, 0.738, 0.5189], ["Nb", 0.0138, 0.7649, 0.9066], ["O", 0.8681, 0.8886, 0.5048], ["Nb", 0.3284, 0.8516, 0.9324], ["O", 0.5392, 0.559, 0.7056], ["O", 0.5732, 0.4131, 0.9178], ["Nb", 0.7184, 0.9958, 0.6832], ["O", 0.7387, 0.9522, 0.9568], ["O", 0.0095, 0.4302, 0.7842], ["Nb", 0.1346, 0.7887, 0.7126], ["O", 0.3704, 0.7595, 0.8188], ["O", 0.9687, 0.4625, 0.4006], ["Nb", 0.9, 0.6054, 0.6745], ["O", 0.8538, 0.1143, 0.915], ["O", 0.3884, 0.7667, 0.8903], ["O", 0.9669, 0.4701, 0.6681], ["O", 0.2385, 0.7049, 0.6903], ["O", 0.7632, 0.2909, 0.4046], ["O", 0.0891, 0.9384, 0.6915], ["Nb", 0.3745, 0.8619, 0.4325], ["Nb", 0.9966, 0.2247, 0.4913], ["O", 0.2355, 0.0196, 0.8151], ["O", 0.7441, 0.9107, 0.6353], ["O", 0.0082, 0.954, 0.8419], ["O", 0.5167, 0.5196, 0.4659], ["O", 0.1121, 0.6054, 0.9916], ["O", 0.4839, 0.7485, 0.435], ["O", 0.5993, 0.7395, 0.8335], ["B", 0.6404, 0.4998, 0.6935], ["O", 0.716, 0.7296, 0.4098], ["O", 0.7146, 0.3089, 0.8722], ["O", 0.1031, 0.0968, 0.8983], ["Nb", 0.6926, 0.198, 0.8385], ["O", 0.8656, 0.6384, 0.8063], ["Nb", 0.5892, 0.2256, 0.7032], ["O", 0.8872, 0.3519, 0.4823], ["O", 0.221, 0.0079, 0.4545], ["O", 0.669, 0.0838, 0.7247], ["O", 0.8019, 0.2417, 0.801], ["O", 0.2159, 0.8075, 0.7562], ["O", 0.4404, 0.1967, 0.6978], ["O", 0.6518, 0.6709, 0.9899], ["O", 0.2584, 0.7982, 0.4035], ["O", 0.6736, 0.6704, 0.7676], ["O", 0.157, 0.63, 0.7931], ["O", 0.7663, 0.5097, 0.9505], ["Nb", 0.0273, 0.4769, 0.8891], ["Nb", 0.097, 0.0789, 0.8448], ["O", 0.5895, 0.1046, 0.9173], ["O", 0.3991, 0.407, 0.8369], ["O", 0.1487, 0.1292, 0.9922], ["Nb", 0.8592, 0.8383, 0.6075], ["O", 0.5607, 0.5429, 0.3958], ["B", 0.9885, 0.956, 0.6709], ["O", 0.336, 0.0097, 0.9619], ["O", 0.3839, 0.9917, 0.8993], ["O", 0.6485, 0.3836, 0.6851], ["O", 0.9011, 0.6282, 0.5168], ["O", 0.3313, 0.8642, 0.4826], ["O", 0.5348, 0.2188, 0.8217], ["Nb", 0.3631, 0.1263, 0.8177], ["O", 0.8988, 0.3772, 0.9077], ["O", 0.8929, 0.6888, 0.6308], ["Nb", 0.3196, 0.6925, 0.7794], ["O", 0.3744, 0.266, 0.9074], ["O", 0.8775, 0.8839, 0.3785], ["O", 0.2727, 0.4228, 0.9709], ["O", 0.7383, 0.5812, 0.6931], ["O", 0.1565, 0.4678, 0.8487], ["Nb", 0.726, 0.4514, 0.9061], ["O", 0.9877, 0.064, 0.4745], ["Nb", 0.4735, 0.3826, 0.7866], ["O", 0.4598, 0.2625, 0.9681], ["O", 0.7292, 0.5687, 0.87], ["O", 0.391, 0.5248, 0.7741], ["O", 0.0573, 0.0295, 0.3962], ["O", 0.1525, 0.2393, 0.4797], ["O", 0.674, 0.7012, 0.4867], ["O", 0.4624, 0.7909, 0.9579], ["O", 0.9605, 0.9148, 0.5698], ["Nb", 0.6121, 0.6128, 0.4432], ["O", 0.7667, 0.7733, 0.5695], ["O", 0.1607, 0.8347, 0.9037], ["O", 0.76, 0.5081, 0.4421], ["O", 0.6513, 0.1278, 0.6613], ["O", 0.9837, 0.9166, 0.6377], ["O", 0.2284, 0.7838, 0.9667], ["Nb", 0.4127, 0.4262, 0.9443], ["O", 0.6513, 0.8407, 0.7021], ["Nb", 0.2875, 0.3795, 0.8699], ["Nb", 0.4356, 0.1238, 0.9282], ["O", 0.2692, 0.2067, 0.8513], ["O", 0.4695, 0.9898, 0.8315], ["O", 0.0216, 0.5944, 0.9235], ["O", 0.8867, 0.007, 0.6871], ["O", 0.0009, 0.7896, 0.9564], ["O", 0.2266, 0.2154, 0.4034], ["O", 0.6229, 0.1168, 0.3784], ["O", 0.9338, 0.4424, 0.8446], ["O", 0.4713, 0.5611, 0.9661], ["Nb", 0.9578, 0.2966, 0.8115], ["O", 0.9916, 0.2529, 0.9618], ["O", 0.4507, 0.979, 0.4029], ["O", 0.1249, 0.6181, 0.3772], ["O", 0.5629, 0.3244, 0.7504], ["O", 0.4462, 0.7508, 0.7464], ["O", 0.7274, 0.0544, 0.8581], ["Nb", 0.9934, 0.9774, 0.5249], ["O", 0.9761, 0.1438, 0.5364], ["O", 0.3367, 0.4944, 0.9037], ["O", 0.0646, 0.1779, 0.7999], ["O", 0.9884, 0.6957, 0.7092], ["O", 0.9876, 0.238, 0.4332], ["O", 0.6184, 0.472, 0.8085], ["B", 0.2332, 0.9376, 0.4846], ["Nb", 0.861, 0.3863, 0.4323], ["Nb", 0.5916, 0.7067, 0.7274], ["O", 0.3799, 0.3869, 0.3792], ["Nb", 0.6978, 0.6133, 0.8193], ["O", 0.0222, 0.6509, 0.8621], ["Nb", 0.7457, 0.9736, 0.9089], ["Nb", 0.9894, 0.2098, 0.9135]]}, "definitions": "The barrier for holes is the channel's valence edge less the insulator's, and that for electrons is the insulator's conduction edge less the channel's. By our own rule, the glass's valence edge passes over one filled level for every 20 anions, which in oxides usually puts it 0.2 to 0.7 eV under the highest, and with nitrogen can put it further. Its conduction edge passes over up to as many empty levels that are spread over fewer than ten atoms.", "notes_on_the_results": {"why_null": "Most of this design's stacks have no gap, so charge can cross their interfaces and pin the line-up. The mean barriers are left null, as are those of each stack with no gap."}, "run_times": ["r²SCAN and HSE06 on the channel's crystal in our DFT code (8 atoms): 40 s on 16 vCPUs (AMD EPYC).", "melt, quench and vibrations of the glass with PET-MAD, 6 runs (102 atoms): 2,247 to 5,126 s each on 4 vCPUs (AMD EPYC).", "r²SCAN relaxation of the glass in our DFT code, 6 runs (102 atoms): 232 to 1,225 s each on 16 vCPUs (AMD EPYC, Intel Xeon).", "levels of the glass in our DFT code, once with HSE06 and twice with dielectric-dependent PBE0, 6 runs (102 atoms): 323 to 608 s each on 16 vCPUs (AMD EPYC, Intel Xeon).", "melt and quench of the insulator on the channel with PET-MAD, 10 runs (220 atoms): 597 to 1,780 s each on 16 vCPUs (AMD EPYC, Intel Xeon).", "r²SCAN relaxation of the stack in our DFT code, 10 runs (220 atoms): 299 to 1,077 s each on 16 vCPUs (AMD EPYC, Intel Xeon)."]}